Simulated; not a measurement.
{"formula": "Cu2ZnSiSeS3", "space_group": "Cm", "property": "quasiparticle band gap", "method": {"name": "G₀W₀ from r²SCAN with the DFT code's correction for the incomplete basis, without phonons or spin–orbit coupling, but for the values that name the coupling", "program": "The DFT code, with the basis correction from", "known_error": "In our tests on 40 compounds of Cu, G₀W₀ from r²SCAN with the basis correction and the self-energy's diagonal alone missed 26 measured band gaps by 0.3 eV on average (by 14% in the median) and by 0.8 at worst, and was too wide in 6 and too narrow in 20. It lay from 0.19 eV below to 0.78 eV above the 14 measured optical gaps, which excitons can lower, and differed from them by 7% in the median. Spin–orbit coupling was included in those tests."}, "notes": ["For the gap with spin–orbit coupling, each band edge is moved as the coupling moves it in r²SCAN."], "structure": {"cell": {"a": 7.52, "b": 7.457, "c": 6.494, "beta": 125}, "sites": [["Cu", "4b", 0, 0.2341, 0], ["Zn", "2a", 0.4942, 0, 0.4802], ["Si", "2a", 0.9834, 0, 0.4815], ["Se", "2a", 0.3543, 0, 0.7406], ["S", "2a", 0.8759, 0, 0.7255], ["S", "4b", 0.3677, 0.2673, 0.2394]], "relaxed_in": "r²SCAN", "starting_structure": "a calculated one from the Open Quantum Materials Database"}, "values": {"band_gap_eV": 2.34, "gap_type": "direct", "valence_top_at": "Γ", "conduction_bottom_at": "Γ", "least_direct_gap_eV": 2.34, "numerical_error_eV": 0.25, "quasiparticle_weight_at_valence_top": 0.73, "quasiparticle_weight_at_conduction_bottom": 0.79, "gap_between_the_same_states_in_r²SCAN_eV": 1.44, "gap_between_the_same_states_with_bare_exchange_eV": 10.4, "band_gap_with_spin_orbit_eV": 2.33, "least_direct_gap_with_spin_orbit_eV": 2.33}, "ground_state": {"method": "r²SCAN", "program": "dft", "energy_above_hull_meV_per_atom": 10, "band_gap_eV": 1.44, "magnetic_order": "none"}, "notes_on_the_results": {"notes": ["On 75 k-points, with the screening and the empty bands cut off at 100 eV, G₀W₀'s gap is an unconverged 1.94 eV between the final edge states. Extrapolating the mesh, from 32 and 75 points, changes that by +0.01 eV. The DFT code's own correction for the incomplete basis, taken from two further runs on that finer mesh, one without it and one with it and with the program's own choice of bands and screening cutoff, changes it by +0.39 eV. The numerical error is about ±0.25 eV, mostly from the basis. The basis's share of that error isn't measured for this crystal, but is taken as 40% of the correction, and at least 0.25 eV.", "The compact d levels of Cu and Zn converge very slowly with the basis in GW, so where they form a band edge, the gap rests on the DFT code's correction for that basis, and may be off by a few tenths of an eV. Its accuracy isn't established for Zn, where the error may be larger.", "Spin–orbit coupling changes r²SCAN's gap by under 0.02 eV.", "As is usual, this G₀W₀ takes only the self-energy's diagonal, and linearises the quasiparticle equation. The weights Z are from the runs without the basis correction.", "The DFT code gives the quasiparticle levels and their correction for the basis, and our own scripts extrapolate them in k-points and interpolate them onto a denser mesh of k-points."]}, "run_times": {"this_property": ["G₀W₀@r²SCAN quasiparticle energies with their ground state (8 atoms, 32 k-points, 383 bands, 100 eV screening cutoff): 33 s on 4 vCPUs (AMD EPYC).", "G₀W₀@r²SCAN quasiparticle energies with their ground state (8 atoms, 75 k-points, 383 bands, 100 eV screening cutoff): 30 s on 16 vCPUs (AMD EPYC).", "r²SCAN single point with band energies (8 atoms, 75 k-points, bands at 31 k-points): 10 s on 4 vCPUs (AMD EPYC).", "G₀W₀@r²SCAN quasiparticle energies without the basis correction, with their ground state (8 atoms, 75 k-points, 383 bands, 100 eV screening cutoff): 4.9 min on 4 vCPUs (Intel Xeon).", "G₀W₀@r²SCAN quasiparticle energies with the basis correction, with their ground state (8 atoms, 75 k-points, 249 bands, 100 eV screening cutoff): 4.4 min on 4 vCPUs (Intel Xeon).", "r²SCAN+SOC single point with band energies (8 atoms, 75 k-points, with a search for the band edges over many further k-points): 15 s on 16 vCPUs (AMD EPYC).", "Together these used 52 vCPU-minutes."]}}